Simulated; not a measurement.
{"formula": "Y6AuC3", "space_group": "P2_1/m", "property": "electric field gradients and quadrupole couplings", "method": {"name": "r²SCAN", "program": "dft", "known_error": "These runs use the DFT code's usual PAW data, as the ground state did."}, "notes": ["The gradients are for atoms at rest. Vzz is the tensor's principal value of largest size. A coupling is the size of eQVzz/h, for the isotope's tabulated quadrupole moment Q (Stone, IAEA, INDC(NDS)-0833, 2021). A site's number counts its element's sites in the structure's order.", "Spin–orbit coupling is left out, which can move the gradients at and beside Au. In our tests it moved some heavy elements' by next to nothing, and Bi's in Bi₂Se₃ by over half.", "The gradients are those of the magnetic state, whose order, uneven filling of the orbitals or slight distortion can give a site a gradient or an asymmetry that the structure's symmetry forbids. Where it makes a site's atoms differ, the largest is given. An NQR line leaves out the hyperfine field of that order, which would split it."], "caution": "Some of these results are doubtful; see the notes after them.", "structure": {"cell": {"a": 10.849, "b": 3.654, "c": 11.392, "beta": 108.92}, "sites": [["Y", "2e", 0.0368, 0.25, 0.376], ["Y", "2e", 0.2543, 0.25, 0.6705], ["Y", "2e", 0.4422, 0.25, 0.2341], ["Y", "2e", 0.639, 0.25, 0.0525], ["Y", "2e", 0.6799, 0.25, 0.5674], ["Y", "2e", 0.8615, 0.25, 0.8687], ["Au", "2e", 0.1339, 0.25, 0.8912], ["C", "2e", 0.2363, 0.25, 0.2859], ["C", "2e", 0.4647, 0.25, 0.8532], ["C", "2e", 0.8464, 0.25, 0.467]], "relaxed_in": "r²SCAN", "starting_structure": "a calculated one from the Alexandria database"}, "values": {"sites": {"Y1": {"Vzz_1e21_V_per_m2": -7.2, "asymmetry": 0.33}, "Y2": {"Vzz_1e21_V_per_m2": 12.7, "asymmetry": 0.99}, "Y3": {"Vzz_1e21_V_per_m2": 15.5, "asymmetry": 0.91}, "Y4": {"Vzz_1e21_V_per_m2": 2.47, "asymmetry": 0.58}, "Y5": {"Vzz_1e21_V_per_m2": 2.81, "asymmetry": 0.44}, "Y6": {"Vzz_1e21_V_per_m2": 12.4, "asymmetry": 0.25}, "Au": {"Vzz_1e21_V_per_m2": -38.6, "asymmetry": 0.64, "Vzz_axis": "at 85° to its shortest bond (to Y)", "isotope": "197Au", "quadrupole_coupling_size_MHz": 510, "highest_NQR_line_MHz": 272}, "C1": {"Vzz_1e21_V_per_m2": 0.63, "asymmetry": 0.02}, "C2": {"Vzz_1e21_V_per_m2": 0.93, "asymmetry": 0.16}, "C3": {"Vzz_1e21_V_per_m2": 0.83, "asymmetry": 0.71}}}, "ground_state": {"method": "r²SCAN", "program": "dft", "energy_above_hull_meV_per_atom": 50, "magnetic_order": "ferromagnetic"}, "notes_on_the_results": {"notes": ["By Löwdin's projections in the DFT code, Au's d orbitals hold 9.60 electrons, and dxy + dx²−y² − (dxz + dyz)/2 − dz² is +0.01, with z along the axis of Vzz. These counts move charge from anions to cations, so they compare only between sites with like neighbours, and to about 0.03 electron. A positive imbalance makes Vzz more positive, but uneven p orbitals, which aren't counted, often outweigh it.", "The gradient at Au is less sure than the known error says. Those of linear gold(I) were 11 to 38% too small, and those of square-planar gold(III) up to 1.9 mm/s off, most of all where the measured one is near zero.", "At Y1, Y2, Y3, Y4, Y5, Y6, C1, C2 and C3, a coarser mesh of k-points may change the gradient by up to a quarter, or by 0.04 × 10²¹ V/m² where it is small.", "Where the asymmetry is near 1, Vzz's sign and axis say little.", "The remaining notes are on the crystal's structure and ground state.", "DFT often gives a metal weak moments that the real one lacks, so this one's may not be real."]}, "run_times": {"this_property": ["r²SCAN single point with electric field gradients (20 atoms, 450 k-points, spin-polarised): 5.8 min on 16 vCPUs (Intel Xeon).", "r²SCAN single point with electric field gradients on a coarser k-mesh as a check (20 atoms, 210 k-points, spin-polarised): 86 s on 16 vCPUs (Intel Xeon).", "r²SCAN single point (20 atoms, 210 k-points, spin-polarised): 1.9 min on 16 vCPUs (AMD EPYC).", "Together these used 2.4 vCPU-hours."]}}